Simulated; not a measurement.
{"formula": "Cs2BeF4", "space_group": "Pnma", "property": "lattice thermal conductivity", "of": {"temperature_K": 600}, "method": {"name": "the phonons' Boltzmann equation with three-phonon, four-phonon and isotope scattering, and wave-like tunnelling between branches, on forces from r²SCAN", "program": "The DFT code, phono3py 4.13 and FourPhonon 1.3, with our own scripts for the force constants", "known_error": "In our tests near 300 K, some in PBEsol, crystals that were too anharmonic for this method or had imaginary modes came out at 0.3 to 4 times the measured value."}, "notes": ["The crystal is taken as perfectly ordered, and any mixing of its elements on one kind of site, as in a solid solution, would usually lower the conductivity, and greatly if their masses differ widely.", "An element's sites are numbered in the order in which the structure lists them.", "Wavevectors q are in the reciprocal axes of the conventional cell.", "The remaining notes are on the crystal's structure and ground state.", "The gap of a halide in r²SCAN is typically 25 to 35% too narrow, by our tests."], "caution": "Some of these results are doubtful; see the notes after them.", "structure": {"cell": {"a": 8.155, "b": 6.129, "c": 10.698}, "sites": [["Cs", "4c", 0.0149, 0.25, 0.1878], ["Cs", "4c", 0.3369, 0.25, 0.905], ["Be", "4c", 0.256, 0.25, 0.5838], ["F", "4c", 0.1947, 0.25, 0.4454], ["F", "4c", 0.4458, 0.25, 0.5918], ["F", "8d", 0.1872, 0.0425, 0.6494]], "relaxed_in": "r²SCAN", "starting_structure": "a calculated one from the Materials Project"}, "values": {"conductivity_W_per_m_K": null}, "ground_state": {"method": "r²SCAN", "program": "dft", "energy_above_hull_meV_per_atom": 0, "magnetic_order": "none"}, "notes_on_the_results": {"notes": ["The conductivity isn't settled, since in displacements as large as thermal motion's at 600 K the cubic forces are 32.1% of the harmonic ones, and we trust force constants of the lattice at rest only up to 30%. The fitted force constants give no imaginary phonon.", "Its phonons' widths are on average 28.1% of their frequencies, counting none as over 100%, where we trust this perturbation theory only up to 8%. Without four-phonon scattering, whose calculated rates are unsure once they are so high, the mean width would be 8.3%. The solution itself came to 0.44 W/(m K), as a mean over directions. That and the figures below may be far off, and count as no values. In our tests, crystals that were too anharmonic mostly came out at 0.4 to 0.9 times their measured conductivities, but CuI at 4 times. The force constants were fitted to the forces in 50 randomly displaced supercells, with Born charges found by perturbation theory with r²SCAN.", "By direction, the solution came to 0.44 W/(m K) along a, 0.44 along b and 0.43 along c.", "The heat capacity is 2.04 MJ/(m³ K). In displacements as large as classical thermal motion's, the cubic forces are 32% of the harmonic ones. The strongest bonds set that figure, which says little of a loosely held atom. Over all the modes, most of which carry little heat, the phonons' widths are on average 28.1% of their frequencies, and would be 8.3% without four-phonon scattering. Four-phonon collisions make 26% of the scattering of those that carry the heat.", "Half of the heat is carried by phonons below 29 cm⁻¹, and nine tenths below 81, in a spectrum that reaches 862 and whose widest gap runs from 543 to 786. Half is carried by free paths of over 3.5 nm, in modes that hold 0.56% of the heat capacity. Half is carried by phonons that are faster than 1.6 km/s, and half by those that live longer than 2.0 ps. These medians follow whichever modes still carry the heat, so more scattering can raise them.", "By frequency, in steps of 20 cm⁻¹ from zero, the shares of the heat are 27, 47, 10, 6, 1, 0, 2 and 2%, with 4% above 160. By branch, counted from the lowest at each wavevector, the first 6 carry 21, 26, 25, 4, 3 and 1%, and the other 78 together 20%.", "These are the 8 modes with the largest shares of the heat on this mesh of 175 wavevectors, each with its number of equivalent wavevectors, its frequency, speed and lifetime, and their joint share: branch 3 at q = (0, 0, 1/5), ×2, 19 cm⁻¹, 3.0 km/s, 7.8 ps, 5.8%; branch 3 at q = (1/5, 0, 0), ×2, 25 cm⁻¹, 2.9 km/s, 3.9 ps, 3.7%; branch 3 at q = (1/5, 0, 1/5), ×4, 32 cm⁻¹, 2.8 km/s, 2.5 ps, 3.6%; branch 2 at q = (0, 0, 1/5), ×2, 12 cm⁻¹, 1.8 km/s, 12 ps, 3.1%; branch 3 at q = (0, 1/7, 0), ×2, 25 cm⁻¹, 3.1 km/s, 2.9 ps, 3.0%; branch 3 at q = (1/5, 1/7, 0), ×4, 36 cm⁻¹, 2.9 km/s, 1.8 ps, 2.9%; branch 2 at q = (1/5, 0, 0), ×2, 15 cm⁻¹, 1.8 km/s, 6.8 ps, 2.6%; branch 3 at q = (0, 1/7, 1/5), ×4, 31 cm⁻¹, 2.9 km/s, 1.7 ps, 2.5%. The modes nearest Γ also stand for the longer waves that the mesh misses, so their shares, and those of the lowest frequencies, depend on the mesh. The four-phonon rates are sampled at random, so the lifetime and share of a mode that is scattered mostly that way can be far off.", "It would be 23% higher without four-phonon scattering, the same with one isotope of each element, and the same by relaxation times. Tunnelling between modes gives 64% of it, or 0.28 W/(m K), which is left out of the shares of the heat above. Our own correction for the longest sound waves, which phono3py's mesh samples poorly, gives 6% of the conductivity. In grains of 100 nm, whose walls scatter every phonon, it is 0.43 W/(m K), or 98% as much. That includes 0.28 W/(m K) of tunnelling, which was calculated again with the walls' scattering added to the modes' widths. Of the heat in those grains, tunnelling aside, half is carried below 31 cm⁻¹ and nine tenths below 92, and the lowest three branches carry 70%. With tunnelling, the conductivity within such a grain is 0.43 W/(m K) along a, 0.43 along b and 0.41 along c. Tunnelling isn't calculated again for the mean values without four-phonon scattering and with one isotope of each element, but is held at 0.28 W/(m K).", "By the fitted force constants, the lowest optical mode at Γ is 43 cm⁻¹, with 82% of its kinetic energy on Cs (51% on Cs2 and 30% on Cs1) and 17% on F (11% on F3); and the lowest mode of the waves that double the cell, at q = (0, 0, 1/2), is 27 cm⁻¹, moving the atoms mostly along b, with 78% of its kinetic energy on Cs (40% on Cs2 and 39% on Cs1) and 19% on F (10% on F3). Under 40 cm⁻¹ the fit can be off by tens of cm⁻¹, and can hide a weak instability. A mode can be low because its atoms are heavy, so these shares needn't show which atom is held most loosely.", "At 600 K its phonons are strongly damped. Heat then also shifts their frequencies, which is left out, and can change the value by a third or more.", "A separate calculation of its harmonic spectrum, by frozen waves, found no imaginary mode at its own wavevectors.", "The remaining notes are on the crystal's structure and ground state.", "Learned potentials relaxed some other structures of this formula and put them higher, and DFT didn't calculate them, so one may still be lower."]}, "run_times": {"this_property": ["Drawing of randomly displaced supercells: 2 s on 4 vCPUs (AMD EPYC).", "r²SCAN single point, 54 runs: from 7 s (84 atoms, 2 k-points) to 42 s (140 atoms, 6 k-points) on 16 vCPUs (AMD EPYC), summing to 15 min.", "r²SCAN DFPT permittivity and Born charges with their ground state (28 atoms, 24 k-points, further k-points of its own for the field's response): 18 s on 16 vCPUs (AMD EPYC).", "phono3py and FourPhonon, phonon Boltzmann transport with three-phonon scattering and randomly sampled four-phonon processes, after a fit of force constants to given forces (28 atoms, 175 three-phonon q-points): 4.7 min on 16 vCPUs (AMD EPYC).", "Together these used 5.4 vCPU-hours."]}}